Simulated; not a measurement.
{"formula": "Pt5In", "space_group": "C2/m", "property": "plasma frequency and Fermi velocity", "method": {"name": "r²SCAN", "program": "The DFT code and BoltzTraP2 26.3.1", "known_error": "In our tests on 28 metals, its plasma frequencies missed the measured ones by 13% in the median and were mostly too high, most of all in the magnets Fe and FeSn, at 1.7 and 2.6 times the measured."}, "notes": ["BoltzTraP2 interpolated the bands from 1810 irreducible k-points. The sums over the Fermi surface are at 300 K, without spin–orbit coupling. The plasma frequency is Drude's, unscreened. All electrons are taken to have one mean free path λ, which isn't calculated. Correlations that make electrons heavier are left out."], "caution": "The crystal's structure or ground state is in some doubt; see the notes after the results.", "values": {"plasma_frequency_eV": 5.13, "rms_fermi_velocity_1e5_m_per_s": 4.04, "resistivity_times_mean_free_path_1e-16_ohm_m2": 8.83, "lowest_plasma_frequency_eV": 3.87, "highest_plasma_frequency_eV": 5.7, "resistivity_times_mean_free_path_along_best_axis_1e-16_ohm_m2": 7.59, "resistivity_times_mean_free_path_along_worst_axis_1e-16_ohm_m2": 12.4}, "structure": {"cell": {"a": 4.882, "b": 8.539, "c": 4.854, "beta": 109.28}, "sites": [["Pt", "2a", 0, 0, 0], ["Pt", "4g", 0, 0.3302, 0], ["Pt", "4h", 0, 0.1649, 0.5], ["In", "2d", 0, 0.5, 0.5]], "relaxed_in": "r²SCAN", "starting_structure": "a calculated one from the Alexandria database"}, "ground_state": {"method": "r²SCAN", "program": "dft", "energy_above_hull_meV_per_atom": 25, "magnetic_order": "none"}, "notes_on_the_results": {"notes": ["The plasma frequency is 5.70 eV at 8° from a, 5.60 along b and 3.87 at 8° from the normal to the ab plane, with a root mean square of 5.13. On their own k-mesh, these sums have 0.98 states per eV and atom at the Fermi level.", "The resistivity times λ is 7.59 × 10⁻¹⁶ Ω m² at 3° from the normal to the bc plane, 7.86 along b and 12.4 at 3° from c, with a harmonic mean of 8.83.", "The remaining notes are on the crystal's structure and ground state.", "Another structure of this formula, one from Alexandria in space group Cmmm, lies 21 meV per atom below the crystal."]}, "run_times": {"this_property": ["r²SCAN single point with band energies, 6 runs (6 atoms, 8×8×8 k-mesh): from 9 s (bands at 251 k-points) to 23 s (bands at 905 k-points) on 16 vCPUs, summing to 83 s.", "BoltzTraP2, band interpolation and Boltzmann transport, 3 runs (6 atoms, 7 bands): from 9 s (251 irreducible k-points) to 26 s (1,810 irreducible k-points) on 4 vCPUs (AMD EPYC), summing to 48 s.", "Together these used 25 vCPU-minutes."]}}